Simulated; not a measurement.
{"formula": "Cs2PdI2Br4", "space_group": "I4/mmm", "property": "band gap", "method": {"name": "HSE06, without phonons or spin–orbit coupling, but for the values that name the coupling", "program": "dft", "known_error": "In our tests on nine compounds of Pd, Pt or Ir without moments, none an oxide, fluoride or chloride, HSE06 missed the measured gap by 0.3 eV on average, either way."}, "notes": ["The change that spin–orbit coupling makes to the gap is from HSE06 made self-consistent with it.", "Coordinates of k are in the reciprocal axes of the conventional cell."], "structure": {"cell": {"a": 8.414, "c": 8.889}, "sites": [["Cs", "4d", 0, 0.5, 0.25], ["Pd", "2a", 0, 0, 0], ["I", "4e", 0, 0, 0.3382], ["Br", "8h", 0.2066, 0.2066, 0]], "relaxed_in": "r²SCAN+rVV10", "starting_structure": "a measured one from the Crystallography Open Database"}, "values": {"band_gap_eV": 1.22, "gap_type": "indirect", "valence_top_at": "Γ", "conduction_bottom_at": "zone-boundary point k = (0, 0, 1)", "least_direct_gap_eV": 1.44, "least_direct_gap_at": "zone-boundary point k = (0.5, 0.5, 0)", "band_gap_with_spin_orbit_eV": 0.99, "least_direct_gap_with_spin_orbit_eV": 1.36}, "ground_state": {"method": "r²SCAN+rVV10", "program": "dft", "energy_above_hull_meV_per_atom": 0, "band_gap_eV": 0.64, "band_gap_with_spin_orbit_eV": 0.43, "magnetic_order": "none"}, "run_times": {"this_property": ["HSE06 single point with band energies (9 atoms, 75 k-points, bands at 4 k-points): 36 s on 16 vCPUs (AMD EPYC).", "HSE06 single point (9 atoms, 16 k-points): 10 s on 16 vCPUs (AMD EPYC).", "HSE06+SOC single point (9 atoms, 16 k-points): 38 s on 16 vCPUs (AMD EPYC).", "Together these used 22 vCPU-minutes."]}}